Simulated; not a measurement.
{"formula": "PbTe2", "space_group": "Pnnm", "property": "point defect", "of": {"defect": "Pb vacancy"}, "method": {"name": "r²SCAN+rVV10 supercell at one k-point, searched from several starting structures in PBEsol, corrected for its size, and set against HSE06's band edges", "program": "VASP 6.6.1, with our DFT code for the band edges and the permittivity, and pydefect 0.10.1 for the correction"}, "notes": ["Charges from +2 to −4 were calculated, in a supercell of 48 atoms whose images lie 12.3 Å apart. There, at one mean-value k-point, away from Γ, VASP relaxed 16 defect structures with PBEsol, and then, with r²SCAN+rVV10, the best at each charge that the defect held. A relaxation stops, often at its first step in the second functional, once it is predicted to gain under 4 meV more in the first or 8 meV in the second, and that gain is counted. One that runs out of steps may have up to 50 meV left. The size correction (after Kumagai and Oba) uses a static permittivity taken as 23 to 40 by axis. In our DFT code's perturbation theory with r²SCAN a polar vibration is too near zero in frequency to fix the permittivity, and that vibration is taken as real and very soft.", "The remaining notes are on the crystal's structure and ground state.", "Without spin–orbit coupling, the gap in r²SCAN+rVV10 of a compound of Pb, Bi or Po can be far wider than the real one, as it is in PbTe and Bi₂Te₃.", "With spin–orbit coupling a gap in r²SCAN+rVV10 is usually too narrow, so it needn't be nearer the real one than the gap without."], "caution": "Some of these results are doubtful; see the notes after them.", "values": {"stable_charges": null, "transition_levels": null, "formation_energy_with_fermi_level_at_valence_band_top_eV": null, "formation_energy_with_fermi_level_in_mid_gap_eV": null}, "structure": {"cell": {"a": 6.124, "b": 7.969, "c": 4.711}, "sites": [["Pb", "2a", 0, 0, 0], ["Te", "4g", 0.1666, 0.3838, 0]], "relaxed_in": "r²SCAN+rVV10", "starting_structure": "a calculated one from the Alexandria database"}, "ground_state": {"method": "r²SCAN+rVV10", "program": "our DFT code", "energy_above_hull_meV_per_atom": 108, "magnetic_order": "none"}, "notes_on_the_results": {"notes": ["The band edges are HSE06's, by our DFT code, 0.6 eV apart. Aligned by the mean electrostatic potential, HSE06's valence-band top lies 0.11 eV below r²SCAN+rVV10's, and its conduction-band bottom 0.18 eV above r²SCAN+rVV10's, whose gap is 0.36 eV with the supercell's settings. Spin–orbit coupling is left out, and may narrow that gap by up to about 1 eV. Unless it is said below, a deep level stays put while those edges move, so its depth changes by that edge's shift.", "The defect's levels aren't settled, since at a charge of −2 and −4 the whole cell rearranged. Started from the same rearrangement, the perfect supercell falls by 1.49 eV in PBEsol, so at the search's rough settings the crystal itself isn't stable.", "These further numbers aren't settled. States at a charge of −2 and −4 aren't counted, since the whole cell rearranged. If they are counted, then by r²SCAN+rVV10's own states, at −2 and −4, (−2/−4) lies 0.19 eV below the conduction-band bottom. A rearranged cell's energy may include the 1.49 eV that the perfect supercell gains too. The formation energy in mid-gap is then −1.57 eV, under the conditions of growth that favour the defect most.", "The remaining notes are on the crystal's structure and ground state.", "Another structure of this formula, one built by analogy with a form of PbSe₂, in space group I4/mcm, lies 58 meV per atom below the crystal."], "on_the_method": {"known_error": "This sort of defect wasn't checked systematically, but donors' levels deeper than 0.1 eV were 0.4 eV from measured ones on average, and anion vacancies' 0.6 eV; formation energies were 0.5 eV off for Schottky and Frenkel pairs, nearly all in halides, and a like calculation of neutral oxygen vacancies was 0.8 eV off."}}, "run_times": {"this_property": ["Our DFT code, r²SCAN single point, 2 runs (6 atoms): 6 s (54 k-points) and 9 s (168 k-points) on 4 vCPUs (AMD EPYC).", "Our DFT code, r²SCAN single point with band energies, 3 runs (6 atoms, 96 k-points): from 11 s (bands at 49 k-points) to 18 s (bands at 117 k-points) on 4 vCPUs (AMD EPYC), summing to 42 s.", "Our DFT code, HSE06 single point with band energies (6 atoms, 90 k-points, bands at 9 k-points): 86 s on 16 vCPUs (AMD EPYC).", "Our DFT code, r²SCAN single point with band energies (6 atoms, 72 k-points, bands at 4 k-points): 8 s on 4 vCPUs (Intel Xeon).", "Our DFT code, r²SCAN DFPT Γ-point phonons, permittivity and Born charges with their ground state (6 atoms, 168 k-points, further k-points of its own for the field's response): 81 s on 16 vCPUs (Intel Xeon).", "Our DFT code, r²SCAN DFPT Γ-point phonons with their ground state (6 atoms, 630 k-points): 1.8 min on 16 vCPUs (Intel Xeon).", "pydefect, finite-size charge corrections, 16 runs: 1 to 2 s each on 4 vCPUs (AMD EPYC), summing to 25 s.", "Its runs, timed or not, include those on the perfect crystal, and any on an element, but not those behind its hull of competing phases."]}}